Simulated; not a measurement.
{"formula": "Sc3FeSn3", "space_group": "C2/m", "property": "Mössbauer parameters", "of": {"nucleus": "119Sn"}, "method": {"name": "r²SCAN", "program": "dft", "known_error": "In our tests its isomer shifts missed 27 measured ones by 0.12 mm/s on average, and its splittings were typically a quarter off, and too large for tin(II)."}, "notes": ["The parameters are for atoms at rest. Velocities are for the γ ray of 23.87 keV. The splitting has the sign of eQVzz, for the excited level's tabulated quadrupole moment Q of −132 mb (Stone, IAEA, INDC(NDS)-0833, 2021). A site's number counts its element's sites in the structure's order.", "The hyperfine field rests on the calculated magnetic order, leaves out its orbital and dipolar parts, and isn't given as a value. At Sb in Pd₂MnSb it was 15% too large (Phys. Rev. C 13, OSTI 7362589).", "The isomer shift is against CaSnO₃ or SnO₂, from the density at the nucleus by a straight line that is fitted to the measured shifts of 27 sites. How well it ranks similar crystals hasn't been tested.", "Spin–orbit coupling is left out, which can move the gradients at and beside Sn. In our tests it moved some heavy elements' by next to nothing, and Bi's in Bi₂Se₃ by over half.", "The gradients are those of the magnetic state, whose order, uneven filling of the orbitals or slight distortion can give a site a gradient or an asymmetry that the structure's symmetry forbids.", "Where the asymmetry is near 1, the signs and Vzz's axis say little.", "The remaining notes are on the crystal's structure and ground state.", "r²SCAN puts the magnetic metals Cr, Fe and Co too low in energy beside many of their compounds, so one that has been made can seem unstable, most of all where that element is among its competing phases.", "r²SCAN can give a metal moments that are too large, or that the real one lacks, and can choose the wrong order."], "caution": "The crystal's structure or ground state is in some doubt; see the notes after the results.", "structure": {"cell": {"a": 10.774, "b": 4.285, "c": 14.131, "beta": 108.95}, "sites": [["Sc", "4i", 0.0396, 0, 0.3865], ["Sc", "4i", 0.087, 0, 0.9177], ["Sc", "4i", 0.2379, 0, 0.2248], ["Fe", "4i", 0.2721, 0, 0.595], ["Sn", "4i", 0.3619, 0, 0.4429], ["Sn", "4i", 0.3606, 0, 0.927], ["Sn", "4i", 0.4725, 0, 0.762]], "relaxed_in": "r²SCAN", "starting_structure": "a guess, made by putting other elements into a known structure and scaling its cell"}, "values": {"sites": {"Sn1": {"isomer_shift_mm_per_s": 1.71, "quadrupole_splitting_mm_per_s": -1.11, "Vzz_1e21_V_per_m2": 13.0, "asymmetry": 0.39, "Vzz_axis": "at 57° to its shortest bond (to Fe)", "contact_hyperfine_field_T": null}, "Sn2": {"isomer_shift_mm_per_s": 1.9, "quadrupole_splitting_mm_per_s": 1.06, "Vzz_1e21_V_per_m2": -11.3, "asymmetry": 0.92, "Vzz_axis": "along b", "contact_hyperfine_field_T": null}, "Sn3": {"isomer_shift_mm_per_s": 1.79, "quadrupole_splitting_mm_per_s": -1.27, "Vzz_1e21_V_per_m2": 15.3, "asymmetry": 0.12, "Vzz_axis": "at 79° to its shortest bond (to Fe)", "contact_hyperfine_field_T": null}}, "mean_isomer_shift_mm_per_s": 1.8}, "ground_state": {"method": "r²SCAN", "program": "dft", "energy_above_hull_meV_per_atom": 109, "magnetic_order": "antiferromagnetic", "kind_of_order_is_decided_in_this_method": false}, "notes_on_the_results": {"notes": ["At Sn1 the calculation gives a contact hyperfine field of size 2.3 T.", "At Sn2 the calculation gives a contact hyperfine field of size 0.2 T.", "At Sn3 the calculation gives a contact hyperfine field of size 1.1 T.", "By Löwdin's projections, Sn1's valence shell holds 1.42 s and 3.37 p electrons, of which the p orbital along the axis of Vzz holds 0.99 electrons, and the two across it 1.19 each on average; Sn2's valence shell holds 1.43 s and 3.23 p electrons, of which the p orbital along the axis of Vzz holds 1.20 electrons, and the two across it 1.01 each on average; Sn3's valence shell holds 1.43 s and 3.36 p electrons, of which the p orbital along the axis of Vzz holds 0.96 electrons, and the two across it 1.20 each on average. These counts move charge from anions to cations, so they compare only between sites with like neighbours, and to about 0.03 electron. In our tests such counts followed large changes of a gradient, but not always those of about 10%. In a few test crystals an s electron was worth about +3.6 mm/s of shift, and a p electron −0.4.", "The remaining notes are on the crystal's structure and ground state.", "The magnetic order is undecided, since the lowest states are too close to rank with confidence."]}, "run_times": {"this_property": ["r²SCAN single point with electric field gradients, 2 runs (28 atoms, spin-polarised): 10 min (105 k-points) and 14 min (162 k-points) on 16 vCPUs (Intel Xeon).", "r²SCAN single point (28 atoms, 192 k-points, spin-polarised): 42 min on 16 vCPUs (Intel Xeon).", "Together these used 18 vCPU-hours."]}}